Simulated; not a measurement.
{"formula": "K3Sc2NpS6", "space_group": "C2/m", "property": "effective masses", "method": {"name": "r²SCAN without spin–orbit coupling or phonons, as the bare bands' conductivity masses, averaged over each edge's carriers at 300 K", "program": "The DFT code and BoltzTraP2 26.3.1"}, "notes": ["A carrier's mass is the harmonic mean over directions.", "The distance to the next band is the least at one k-point, among the states within 0.1 eV of the edge.", "The moments are held in their order, which a real crystal may have lost at 300 K. Another order, even of nearly the same energy, can halve or double a heavy mass.", "Values are capped at 50 mₑ. A heavier mass is only rough, and the interpolation's noise can make it far too light.", "In reality an actinide's 5f bands are much changed by spin–orbit coupling and by correlation, which are left out, so the figures for any edge that is made of them are only a rough guide.", "The remaining notes are on the crystal's structure and ground state.", "A partly filled 5f shell has several states in r²SCAN, and a calculation can end in one that is up to 0.1 eV per atom above the lowest, with another gap and another ranking of the magnetic orders.", "The ground state's moments on neptunium are the spins alone, without the orbital moments that spin–orbit coupling brings. The real moments on neptunium, and their order, may be quite different, or they may vanish.", "r²SCAN puts the filled 5f levels of neptunium too high and the empty ones too low, so the real gap may be much wider than r²SCAN's.", "r²SCAN can choose the wrong magnetic order, or give one to a crystal that really has none."], "caution": "Some of these results are doubtful; see the notes after them.", "values": {"electron_mass_mₑ": 0.83, "electron_masses_by_direction_mₑ": {"at 6° from a": 0.7, "along b": 0.8, "at 6° from the normal to the ab plane": 1.1}, "electron_density_of_states_mass_mₑ": 1.4, "effective_density_of_conduction_states_at_300_K_per_cm3": 4.2e+19, "distance_to_the_next_conduction_band_of_its_spin_eV": 0.04, "hole_mass_mₑ": 15, "hole_masses_by_direction_mₑ": {"along a": 5.2, "normal to the ab plane": "over 50", "along b": "over 50"}, "hole_density_of_states_mass_mₑ": 10, "effective_density_of_valence_states_at_300_K_per_cm3": 8e+20, "distance_to_the_next_valence_band_of_its_spin_eV": 0.12}, "structure": {"cell": {"a": 6.838, "b": 11.819, "c": 7.636, "beta": 107.28}, "sites": [["K", "2a", 0, 0, 0], ["K", "4g", 0, 0.3358, 0], ["Sc", "4h", 0, 0.1662, 0.5], ["Np", "2d", 0, 0.5, 0.5], ["S", "4i", 0.214, 0, 0.6966], ["S", "8j", 0.2426, 0.3244, 0.6972]], "relaxed_in": "r²SCAN", "starting_structure": "a calculated one from the Alexandria database"}, "ground_state": {"method": "r²SCAN", "program": "dft", "energy_above_hull_meV_per_atom": 15, "magnetic_order": "antiferromagnetic"}, "notes_on_the_results": {"notes": ["Holes: 5.25 mₑ along a, 110 normal to the ab plane and 260 along b, with a harmonic mean of 14.7. Their density-of-states mass, with all bands and valleys, is 10.1 mₑ. At the edge's own wavevector, the next band of its spin lies 0.20 eV lower. Among the states within 0.1 eV of the edge, that vertical distance falls to about 0.12 eV.", "The gap of these bands, 0.83 eV, is well under HSE06's, 1.84, so their edges may be other states than the real ones, or have other shapes.", "The magnetic cell is twice as large as the crystal's primitive cell. That folds the bands, so the next band can be the same one, brought from another wavevector."], "on_the_method": {"known_error": "We have no test on magnets or on bands as narrow as its holes', whose masses depend strongly on the functional, and whose real carriers often hop as small polarons."}}, "run_times": {"this_property": ["r²SCAN single point with band energies, 6 runs (24 atoms, 90 k-points, spin-polarised): from 1.9 min (bands at 5 k-points) to 8.5 min (bands at 320 k-points) on 16 vCPUs (Intel Xeon), summing to 27 min.", "BoltzTraP2, band interpolation and Boltzmann transport (24 atoms, 20 bands, 475 irreducible k-points): 18 s on 4 vCPUs (Intel Xeon).", "Together these used 7.2 vCPU-hours."]}}